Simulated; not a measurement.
{"property": "capture of carriers at a defect's level", "host": "β-Ga₂O₃", "formula": "Ga2O3", "space_group": "C2/m", "defect": "C on a site of O next to In on a site of Ga", "symbol": "C_O–In_Ga", "level": "(+1/0)", "lies_on": "site 2 of Ga's 2 kinds (6 O at a mean 2.00 Å in the crystal) and site 3 of O's 3 kinds (3 Ga at a mean 1.87 Å in the crystal)", "method": "Every value is calculated by DFT, and not measured, in our plane-wave PAW DFT code. Each is under its method's name: the screened hybrid HSE06; DD-r²SCAN, which is r²SCAN with a share of 1/ε∞ = 0.265 of unscreened exact exchange; the middle-range hybrid HISS; or plain r²SCAN, whose gap is too narrow. The cell has 170 sites, on r²SCAN's lattice, with one mean-value k-point and smooth cutoffs centred on 510 eV (HSE06 and HISS) and 540 eV (DD-r²SCAN and r²SCAN). Each charge's start came from a search of many sites, shapes and spins in r²SCAN and HSE06, on an earlier build. HSE06 relaxed those starts. To find two states that a downhill path joins, one charge's structure is then given the other charge and relaxed. Each method relaxed both states at those spins, and followed each along the line through the minima, with closed shells kept unpolarised. Lower electronic states were searched for at both minima's structures, and not at the other points. The points take a looser SCF tolerance than the default, which moved a test's energy by under 0.2 meV. Where the carrier leaves its orbital on the defect, the difference of the two curves is extended as a straight line. Levels have Kumagai and Oba's correction (Phys. Rev. B 89, 195205), and count from that method's own band edges. The ions beyond the cell are added, as a second vibration that a point charge displaces, to the relaxation energies, Huang–Rhys factors, light, barriers and cross-sections. Cross-sections follow Alkauskas, Yan and Van de Walle (Phys. Rev. B 90, 075202), on each method's anharmonic curves. All take HSE06's electron–phonon coupling with the bands within 26 meV of the edge, uncorrected for the cell's charge, and a point charge's Sommerfeld factor at HSE06's harmonic mean mass. That analysis is by our own code. There is no spin–orbit coupling, dispersion term, vibrational entropy or narrowing of the gap by vibrations.", "lab_check": {"result": "This kind missed most of the marks that were set before it was compared with measurements. Only its levels passed. The figures are HSE06's, mostly for Si, Ge and GaN, and no gate oxide or silicon nitride was checked.", "levels": "Passed in HSE06 and DD-r²SCAN, and missed in the other two. 55 of 57 were found, and missed by 0.13 eV on average (10% of the gap), and by up to 0.67. DD-r²SCAN's missed by 0.13, HISS's by 0.18 and r²SCAN's by 0.28. Differences within a host missed by 0.14 eV, which is 90% of their mean size, though those over 0.2 eV had the right sign in 93% of pairs. The only three in oxides (Ga₂O₃ and ZnO) were all about 0.4 eV too shallow (34 to 71% of their depth). HSE06's gaps of GaN and AlN are 8% too narrow, and the other hybrids' 5 to 16% too wide. Oxides' gaps may be further off.", "relaxation_energies": "Missed. 20 were too large by 0.17 eV on average (53% of the measured mean), as an offset and not a factor, and the other hybrids' were larger still. In GaN about 0.07 eV of that comes from how the measured ones are defined. Changes within a host were good to 28%, and those over 0.1 eV had the right sign in 96% of pairs. Ten phonon energies were 37% too low, largely as they leave out the ions beyond the cell.", "light": "Missed. All 16 energies were too low, by 0.45 eV on average (17%; DD-r²SCAN's missed by 12% and HISS's by 11%) and by up to 1.3 in ZnO, though changes over 0.2 eV within a host all had the right sign. Ten widths in GaN were within 11% on average, but their order was unreliable.", "cross_sections": "Missed badly. 30 of 44 got a value. The 16 that release under three times their relaxation energy were off by a median factor of 10, and by up to 10⁵. The other 14 were off by a median factor of about 6,000, and by up to 10¹⁰ or more, nearly all too low, as were all 7 at attractive centres.", "barriers": "Missed. The cross-sections' own had a value for only 11, which missed by 0.02 eV on average, or as much as their size. Of the 16 classical barriers on the curves, 8 were under 0.1 eV, and the rest were 0.12 to 2.3 eV. So a high barrier or a small cross-section here doesn't show that the real capture is slow."}, "known_error": "A random sample, of 69 levels of 25 defects, was repeated in HSE06 in a cell about twice as large, at one k-point. In gaps over 2 eV the levels moved by 0.3% of the gap on average, the relaxation energies by 1.5% of their mean and the barriers by 5% of theirs. In narrower gaps those were 1.3%, 7% and 27%, the last mostly in a few cases. Cross-sections typically moved under twofold, but at worst by over 10⁵ (in Ge). By the later, fuller set of those repeats, about one in nine distances between the minima, and one in seven Huang–Rhys factors, moved by 10% or more. Searching 26 crossings in all coordinates changed their barriers by about 20% of their mean, and lowered 5 by over 0.1 eV. In a small cell, VASP's HSE06 repeated 172 sums of the two relaxation energies to 0.3% of their mean in the wider gaps, and to 0.5% in the narrower. In one more it ended in another electronic state, and was 55% higher. A barrier that rests on an extended curve is rough. Searching 61 defects again, with three times the random moves, found a lower state at 7 of their 183 stable charges (4%).", "definitions": "Q is the mass-weighted distance along the straight line from the higher charge's minimum (x = 0) to the lower's (x = 1). A charge's relaxation energy is its energy at the other's structure above its own minimum. Its phonon energy is from the cell's curvature along Q about that minimum, and its Huang–Rhys factor counts the phonons in its relaxation. A barrier on the curves is the least classical energy at which the two states meet, with the carrier at its band's edge. Tunnelling or a crossing off the line can make a real activation energy far lower, and a repulsive centre's field adds to it. Marcus's is (released − λ)²/4λ, for the mean relaxation energy λ, where the two are within twofold. A capture is inverted if it releases more than the final charge's relaxation energy. Light's energies are vertical ones, between the level and that band's edge. They're given where they lie in the gap and both charges keep the carrier on the defect, and don't show that it glows. A width is at half height, for a Gaussian. It takes one vibration along the line for all those in the cell, and so is narrower than they would give wherever soft and stiff ones both take part. A cross-section is for direct capture by many phonons alone, into one final structure, and is the coefficient over √(3kT/m), with the density-of-states mass. It leaves out capture through excited or hydrogen-like states, other vibrations, Auger capture and light, so a real one can be far larger. The carrier is taken to be in its band, though many oxides trap holes by themselves. A host's atom between the sites, with an empty site beside it, has sometimes just swung aside by about 1 Å, with its bonds whole. A small v is a vacancy.", "notes_with_values_in_HSE06_unless_they_name_another_method": ["In this host HSE06 traps a hole with no defect, about 0.24 eV from its band's edge. So a defect binds one only by as much as its level is deeper than that.", "Some of these results are doubtful; see the notes after them."], "band_gap_eV": {"HSE06": 4.21, "DD-r²SCAN": 5.54, "HISS": 5.39, "r²SCAN": 3.02}, "level_above_valence_band_eV": {"HSE06": 2.1, "DD-r²SCAN": 2.89, "HISS": 2.76, "r²SCAN": 1.32}, "distance_between_the_minima_u½Å": {"HSE06": 2.15, "DD-r²SCAN": 2.18, "HISS": 2.21, "r²SCAN": 2.05}, "longest_move_of_an_atom_Å": {"HSE06": 0.14, "DD-r²SCAN": 0.15, "HISS": 0.15, "r²SCAN": 0.14}, "part_of_each_relaxation_energy_from_ions_beyond_the_cell_eV": 0.3, "states": [{"charge": 1, "net_spin_μB": 1, "structure_in_HSE06": "One C lies 0.77 Å from a 3-fold site of O, with 1 O at 1.44 Å, 2 Ga at 1.97 to 1.98 Å and 1 In at 2.30 Å. One In lies on a 6-fold site of Ga, with 5 O at 2.06 to 2.23 Å and 1 C at 2.30 Å. Those two atoms are 2.30 Å apart.", "relaxation_energy_eV": {"HSE06": 1.09, "DD-r²SCAN": 1.19, "HISS": 1.23, "r²SCAN": 0.98}, "phonon_energy_meV": {"HSE06": 39, "DD-r²SCAN": 41, "HISS": 40, "r²SCAN": 38}, "Huang_Rhys_factor": {"HSE06": 24.0, "DD-r²SCAN": 26.0, "HISS": 27.0, "r²SCAN": 21.0}}, {"charge": 0, "net_spin_μB": 0, "structure_in_HSE06": "One C lies 0.64 Å from a 3-fold site of O, with 1 O at 1.57 Å, 2 Ga at 1.93 Å and 1 In at 2.11 Å. One In lies on a 6-fold site of Ga, with 1 C at 2.11 Å and 5 O at 2.11 to 2.31 Å. Those two atoms are 2.11 Å apart.", "relaxation_energy_eV": {"HSE06": 1.2, "DD-r²SCAN": 1.29, "HISS": 1.34, "r²SCAN": 1.11}, "phonon_energy_meV": {"HSE06": 41, "DD-r²SCAN": 42, "HISS": 43, "r²SCAN": 40}, "Huang_Rhys_factor": {"HSE06": 26.0, "DD-r²SCAN": 27.0, "HISS": 28.0, "r²SCAN": 24.0}}], "electron_capture": {"reaction": "C_O–In_Ga(+1) + e⁻ → C_O–In_Ga(0)", "centre": "attractive", "energy_released_eV": {"HSE06": 2.11, "DD-r²SCAN": 2.65, "HISS": 2.63, "r²SCAN": 1.7}, "barrier_on_the_curves_eV": {"r²SCAN": 0.07}, "Marcus's_barrier_eV": {"HSE06": 0.2, "DD-r²SCAN": 0.4, "HISS": 0.35, "r²SCAN": 0.1}, "emitted_light_eV": {"HSE06": 0.91, "DD-r²SCAN": 1.36, "HISS": 1.29, "r²SCAN": 0.59}, "its_width_at_0_K_eV": {"HSE06": 0.58, "DD-r²SCAN": 0.61, "HISS": 0.61}, "absorbed_light_that_frees_the_carrier_eV": {"HSE06": 3.21, "DD-r²SCAN": 3.85, "HISS": 3.86, "r²SCAN": 2.68}, "doubts_on_the_cross_section": "With the coupling at C_O–In_Ga(+1) instead, HSE06 gives 5.9e-17 cm². An attractive centre often captures much faster through its hydrogen-like states.", "direct_multiphonon_cross_section_at_300_K_cm²": {"HSE06": 4.4e-18, "DD-r²SCAN": 6.9e-20, "HISS": 1.8e-19, "r²SCAN": 3.6e-17}, "its_range_among_the_hybrids_in_decades": 1.8, "in_HSE06": {"coupling_eV_per_u½Å": 0.0024, "coupling_taken_at": "C_O–In_Ga(0)", "Sommerfeld_factor_at_300_K": 7.7, "coefficient_at_300_K_cm³_per_s": 9.9e-11, "cross_section_cm²": {"150 K": 3.5e-18, "450 K": 6.6e-18}, "its_activation_energy_near_300_K_eV": 0.02}}, "hole_capture": {"reaction": "C_O–In_Ga(0) + h⁺ → C_O–In_Ga(+1)", "centre": "neutral", "energy_released_eV": {"HSE06": 2.1, "DD-r²SCAN": 2.89, "HISS": 2.76, "r²SCAN": 1.32}, "barrier_on_the_curves_eV": {"r²SCAN": 0.04}, "Marcus's_barrier_eV": {"HSE06": 0.2, "DD-r²SCAN": 0.54, "HISS": 0.43, "r²SCAN": 0.02}, "emitted_light_eV": {"HSE06": 1.0, "DD-r²SCAN": 1.69, "HISS": 1.53, "r²SCAN": 0.35}, "its_width_at_0_K_eV": {"HSE06": 0.53, "DD-r²SCAN": 0.56, "HISS": 0.57}, "absorbed_light_that_frees_the_carrier_eV": {"HSE06": 3.3, "DD-r²SCAN": 4.18, "HISS": 4.1, "r²SCAN": 2.43}, "direct_multiphonon_cross_section_at_300_K_cm²": {"HSE06": 1.6e-18, "DD-r²SCAN": 2.1e-22, "HISS": 4e-21, "r²SCAN": 3.2e-16}, "its_range_among_the_hybrids_in_decades": 3.9, "in_HSE06": {"coupling_eV_per_u½Å": 0.0061, "coupling_taken_at": "C_O–In_Ga(+1)", "Sommerfeld_factor_at_300_K": 1.0, "coefficient_at_300_K_cm³_per_s": 9.5e-12, "cross_section_cm²": {"150 K": 8.3e-19, "450 K": 3.7e-18}, "its_activation_energy_near_300_K_eV": 0.04}}, "agreement_between_methods": {"the_level_lies": {"in the gap's lower half": "HSE06 and r²SCAN", "in the gap's upper half": "DD-r²SCAN and HISS"}, "the_lower_barrier_on_the_curves_is": {"the electron's": "HSE06, DD-r²SCAN and HISS", "neither, within 0.05 eV or both too high": "r²SCAN"}, "the_electron's_capture_is": {"inverted": "HSE06, DD-r²SCAN, HISS and r²SCAN"}, "the_hole's_capture_is": {"inverted": "HSE06, DD-r²SCAN, HISS and r²SCAN"}, "range_of_λ_among_the_hybrids_as_percent_of_its_mean": 11}, "atoms_in_HSE06": {"orbital_that_takes_the_carrier": "By Löwdin's projections at x = 0.5 and one k-point, which can make like atoms differ, it has 50% on C1 (mostly p), 11% on In1 (mostly p) and 5% on O1 (mostly p), and 1% on the half of the atoms that is furthest from the defect.", "bonds_and_near_distances_that_change_most_Å_from_+1_to_0": ["C1–In1 2.295 → 2.111", "Ga3–O1 2.329 → 2.198", "O1–C1 1.436 → 1.565", "O5–In1 2.222 → 2.308", "O6–In1 2.227 → 2.310", "Ga2–C1 1.978 → 1.928"], "columns": "atom | place at x = 0, in Å from the defect's middle | move to x = 1, in Å | moments at x = 0 and 1, in μB | Bader charges likewise", "nearest_atoms": ["C1 | -1.12 0.00 0.23 | 0.09 0.00 -0.10 | 0.48 0.00 | -0.42 -0.82", "In1 | 1.12 0.00 -0.23 | -0.08 0.00 0.00 | 0.11 0.00 | 1.91 1.81", "O1 | -1.25 0.00 1.66 | -0.05 0.00 0.01 | 0.09 0.00 | -1.24 -1.20", "Ga1 | -1.86 1.59 -0.68 | -0.01 -0.06 -0.01 | 0.04 0.00 | 1.82 1.78", "Ga2 | -1.86 -1.59 -0.69 | -0.01 0.06 -0.01 | 0.04 0.00 | 1.82 1.78", "O2 | 1.40 1.68 -1.40 | 0.10 0.03 0.00 | 0.03 0.00 | -1.32 -1.33", "O3 | 1.40 -1.68 -1.40 | 0.10 -0.02 0.00 | 0.02 0.00 | -1.32 -1.33", "O4 | 3.07 -0.01 0.56 | -0.05 0.00 0.01 | 0.00 0.00 | -1.34 -1.34", "O5 | 0.95 -1.64 1.26 | 0.02 -0.08 0.05 | 0.04 0.00 | -1.33 -1.34", "O6 | 0.94 1.63 1.27 | 0.02 0.08 0.05 | 0.04 0.00 | -1.33 -1.34", "Ga3 | -3.57 0.01 1.89 | 0.08 -0.01 -0.03 | 0.01 0.00 | 2.02 2.03"]}, "curves_in_HSE06": {"columns": "x | Q in u½Å | the cell's energy in eV above its own minimum, of C_O–In_Ga(+1) | of C_O–In_Ga(0). Brackets mark a point that the curve leaves out, as one charge's electrons are changing their state there or before it, and a dash one that wasn't obtained.", "points": ["-1.73 | -3.72 | 2.598 | (5.518)", "-1.28 | -2.75 | 1.403 | (4.284)", "-0.84 | -1.81 | 0.605 | 2.996", "-0.41 | -0.89 | 0.144 | 1.800", "0.00 | 0.00 | 0.000 | 0.908", "0.25 | 0.54 | 0.051 | 0.513", "0.50 | 1.08 | 0.204 | 0.229", "0.75 | 1.61 | 0.453 | 0.058", "1.00 | 2.15 | 0.797 | 0.000", "1.39 | 2.99 | 1.510 | 0.143", "1.80 | 3.87 | 2.462 | 0.606", "2.20 | 4.74 | (3.533) | 1.410", "2.62 | 5.64 | – | 2.614"]}, "host_crystal": {"primitive_cell_Å": ["0.0000 3.0398 0.0000", "-1.3888 0.0000 5.6410", "6.1283 -1.5199 0.0022"], "supercell_matrix": [[-2, -2, -1], [-4, 1, 0], [1, -1, -2]], "nearest_image_Å": 12.6, "means_over_directions_in_r²SCAN": {"optical_permittivity": 3.78, "static_permittivity": 11.0, "mean_longitudinal_optical_phonon_meV": 80}, "masses_of_one_band_and_valley_in_HSE06": {"electron": {"density_of_states": 0.27, "harmonic_mean": 0.27}, "hole": {"density_of_states": 3.7, "harmonic_mean": 3.6}}}, "notes_on_the_results": {"notes_with_values_in_HSE06_unless_they_name_another_method": ["This C_O–In_Ga(+1) lies 0.11 eV above the lowest that was found at that charge, which lies on site 1 of O's 3 kinds (3 Ga at a mean 1.91 Å in the crystal) and site 2 of Ga's 2 kinds (6 O at a mean 2.00 Å in the crystal). The level between the two charges' lowest states, which needs a change of site, is at 2.21 eV from the valence band's edge.", "C_O–In_Ga(+1) is never the lowest charge (a negative U), by at least 0.11 eV: +2 and 0 are equal at 2.32 eV from the valence band's edge, though their lowest states and its own aren't all on one kind of site.", "In the search for starts this pair at 0 lay above its separated parts at every Fermi level, so there it isn't bound, and would last only while they can't move."]}, "run_times": ["HSE06 relaxation and search for lower electronic states in our DFT code, 4 runs (170 atoms): 21 to 30 s each on one H100.", "HSE06 in our DFT code: both charges' relaxations, the points of both curves, and the searches for lower electronic states (170 atoms): 221 s on one H100.", "HSE06 relaxation of the perfect supercell, and band edges in the primitive cell, in our DFT code (170 atoms): 19 s on one H200.", "HSE06 electron–phonon couplings with the band edges in our DFT code (170 atoms): 172 s on one H100.", "DD-r²SCAN in our DFT code: both charges' relaxations, the points of both curves, and the searches for lower electronic states (170 atoms): 342 s on one H100.", "DD-r²SCAN relaxation of the perfect supercell, and band edges in the primitive cell, in our DFT code (170 atoms): 17 s on one H200.", "HISS in our DFT code: both charges' relaxations, the points of both curves, and the searches for lower electronic states (170 atoms): 270 s on one H100.", "HISS relaxation of the perfect supercell, and band edges in the primitive cell, in our DFT code (170 atoms): 51 s on one H200.", "r²SCAN in our DFT code: both charges' relaxations, the points of both curves, and the searches for lower electronic states (170 atoms): 889 s on 32 vCPUs (Intel Xeon 6975P-C).", "r²SCAN relaxation of the perfect supercell, and band edges in the primitive cell, in our DFT code (170 atoms): 20 s on 32 vCPUs (AMD EPYC)."]}